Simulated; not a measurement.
{"formula": "LiYF4", "space_group": "I4_1/a", "property": "the electronic and static permittivities, Born charges and optical vibrations at Γ", "method": {"name": "the dielectric response, starting from the crystal as relaxed in PBEsol", "program": "our DFT code", "run_in": "PBEsol", "as_run": ["Our DFT code calculated the response to a field and the vibrations at Γ by perturbation theory in PBEsol, for the relaxed crystal."], "by_quantity": ["birefringence: PBEsol, of the electrons alone, at long wavelengths; in size", "refractive index: PBEsol, of the electrons alone, at long wavelengths"], "in_general": "Perturbation theory gives the electronic permittivity and, except in most magnets, the Born charges. Where it can't take the ground state's functional, another stands in. Harmonic vibrations give the ions' part. Against measurements, r²SCAN's electronic permittivity was typically 5% off (HSE06's 2%), at worst 31% high or 66% low, and the top frequency 3%. Across 120 crystals, r²SCAN's static permittivity was typically 4% off below 20, and 21% above. Our DFT code gives the electrons' response and force constants. A repeat uses VASP. Our own scripts take slopes where runs give only forces or Berry phases, impose symmetry and sum rules, find the modes, and apply Gonze and Lee's formulas."}, "notes": ["Our DFT code calculated the response to a field and the vibrations at Γ by perturbation theory in PBEsol, for the relaxed crystal."], "values": {"electronic_permittivity": 2.37, "static_permittivity": 8.2, "refractive_index": 1.539, "birefringence": 0.034, "lowest_optical_vibration_at_Γ_in_cm⁻¹": 139, "highest_vibration_at_Γ_without_the_longitudinal_shift_in_cm⁻¹": 453, "highest_vibration_at_Γ_with_the_longitudinal_shift_in_cm⁻¹": 570}, "structure": {"origin_choice": 2, "cell": {"a": 5.162, "c": 10.668}, "sites": [["Li", "4a", 0, 0.25, 0.125], ["Y", "4b", 0, 0.25, 0.625], ["F", "16f", 0.1654, 0.0317, 0.7938]], "relaxed_in": "PBEsol", "starting_structure": "a measured one from the Crystallography Open Database"}, "notes_on_the_results": {"notes": ["Electronic permittivity ε∞, with the ions held: 2.33 in the plane of a and b and 2.44 along c, with a mean of 2.37. Well below the gap and above the vibrations, the mean gives a refractive index of 1.539, and the birefringence is 0.034, with the higher index for a field along c.", "Born charges in e, as means over directions: Li +1.11, Y +3.57, F −1.17 (principal values −1.61, −1.16 and −0.74).", "Static permittivity, with the ions free and the cell held: 8.16 in the plane of a and b and 8.40 along c, with a mean of 8.24. Of the 5.87 that the ions add to the mean, 1.77 comes from the vibration at 139 cm⁻¹ (kinetic energy 89% F), 0.78 from that at 322 cm⁻¹ (76% F and 23% Y) and 0.76 from that at 196 cm⁻¹ (83% F and 11% Li). The polar vibrations' mean frequency, weighted by what each adds and taken over inverse squares, is 201 cm⁻¹.", "Optical vibrations at Γ, without the longitudinal shift, run from 139 to 453 cm⁻¹, and number 33. The lowest one's kinetic energy is 89% F, and the highest one's 64% Li and 36% F. With the field that a long polar wave brings, the highest frequency in any direction is 570 cm⁻¹, and that vibration's kinetic energy is 53% Li and 38% F."]}, "run_times": {"this_calculation": ["Our DFT code, PBEsol DFPT Γ-point phonons, permittivity and Born charges with their ground state (12 atoms, 75 k-points): 21 s on 16 vCPUs (AMD EPYC)."]}}